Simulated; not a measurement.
{"formula": "Ag6Ga2Sn", "space_group": "C2/c", "property": "electric field gradients and quadrupole couplings", "method": {"name": "r²SCAN", "program": "dft", "known_error": "In our tests on 74 crystals, 83 quadrupole couplings of various elements lay typically 10% from the measured ones, and within 25% four times in five, though small ones can be far off."}, "notes": ["The gradients are for atoms at rest. Vzz is the tensor's principal value of largest size. A coupling is the size of eQVzz/h, for the isotope's tabulated quadrupole moment Q (Stone, IAEA, INDC(NDS)-0833, 2021). A site's number counts its element's sites in the structure's order.", "Spin–orbit coupling is left out, which can move the gradients at and beside Sn. In our tests it moved some heavy elements' by next to nothing, and Bi's in Bi₂Se₃ by over half.", "The remaining notes are on the crystal's structure and ground state.", "r²SCAN puts grey tin, the reference for Sn, about 0.1 eV per atom too far below white tin, the metal (against the real difference in Mehl et al., arXiv:2010.07168). So a metal's formation energy can be about 0.1 eV too high for each Sn atom, as our fit to measured intermetallics also finds, with a wide scatter. That changes its energy above the hull only where elemental Sn is a competing phase."], "caution": "Some of these results are doubtful; see the notes after them.", "values": {"sites": {"Ag1": {"Vzz_1e21_V_per_m2": 4.05, "asymmetry": 0.95}, "Ag2": {"Vzz_1e21_V_per_m2": 3.51, "asymmetry": 0.78}, "Ag3": {"Vzz_1e21_V_per_m2": -3.84, "asymmetry": 0.44}, "Ga": {"Vzz_1e21_V_per_m2": 6.09, "asymmetry": 0.94, "Vzz_axis": "at 70° to its shortest bond (to Ag)", "isotope": "69Ga", "quadrupole_coupling_size_MHz": 25.2, "highest_NQR_line_MHz": 14.3}, "Sn": {"Vzz_1e21_V_per_m2": -9.48, "asymmetry": 0.87}}}, "structure": {"cell": {"a": 17.387, "b": 8.771, "c": 4.45, "beta": 103.22}, "sites": [["Ag", "8f", 0.0612, 0.1064, 0.0707], ["Ag", "8f", 0.1482, 0.3922, 0.1956], ["Ag", "8f", 0.2331, 0.1127, 0.208], ["Ga", "8f", 0.1421, 0.1862, 0.6431], ["Sn", "4e", 0, 0.6103, 0.25]], "relaxed_in": "r²SCAN", "starting_structure": "a calculated one from the Alexandria database"}, "ground_state": {"method": "r²SCAN", "program": "dft", "energy_above_hull_meV_per_atom": 64, "magnetic_order": "none"}, "notes_on_the_results": {"notes": ["By Löwdin's projections, Ga's p orbital along the axis of Vzz holds 0.74 electrons, and the two across it 0.92 each on average. These counts move charge from anions to cations, so they compare only between sites with like neighbours, and to about 0.03 electron. In our tests an imbalance of under 0.2 electron followed the gradient poorly.", "At Ag1, Ag2, Ag3 and Sn, a coarser mesh of k-points may change the gradient by up to a quarter, or by 0.04 × 10²¹ V/m² where it is small.", "Where the asymmetry is near 1, Vzz's sign and axis say little."]}, "run_times": {"this_property": ["r²SCAN single point with electric field gradients, 2 runs (18 atoms): 33 s (288 k-points) and 64 s (648 k-points) on 16 vCPUs (Intel Xeon).", "r²SCAN single point (18 atoms, 288 k-points): 59 s on 16 vCPUs (Intel Xeon).", "Together these used 42 vCPU-minutes."]}}